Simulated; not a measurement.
{"formula": "Mg2Si", "space_group": "Fm-3m", "property": "the elastic constants, and the bulk, shear and Young's moduli", "method": {"name": "small strains, starting from the crystal as relaxed in SCAN", "program": "VASP 6.6.1", "run_in": "SCAN", "as_run": ["VASP strained the relaxed crystal, in SCAN."], "in_general": "The cell is strained slightly along each independent direction, its atoms are relaxed, and the elastic constants are read from the stresses, in the ground state's own method and magnetic order. The moduli are Hill's means for a dense polycrystal at 0 K. They say how a perfect crystal gives at first, and nothing of when it yields or breaks. Our DFT code, VASP or ABINIT gives the forces and stresses, and our own scripts fit the constants to them. Outside our DFT code they also relax the atoms, and they correct VASP's stress for its cutoff."}, "notes": ["VASP strained the relaxed crystal, in SCAN."], "structure": {"cell": {"a": 6.314}, "sites": [["Mg", "8c", 0.25, 0.25, 0.25], ["Si", "4a", 0, 0, 0]], "relaxed_in": "SCAN", "starting_structure": "a measured one from the Crystallography Open Database"}, "values": {"bulk_modulus_in_GPa": 60, "shear_modulus_in_GPa": 52, "Young's_modulus_in_GPa": 121}, "notes_on_the_results": {"notes": ["Elastic constants in GPa (atoms relaxed under strains of about 1%): C₁₁ = 131, C₁₂ = 24.1, C₄₄ = 51.6.", "A polycrystal, by Hill's mean: bulk modulus 59.6 GPa, shear modulus 52.3 GPa, Young's modulus 121 GPa, Poisson's ratio 0.16."]}, "run_times": {"this_calculation": ["The learned potential PET-OMat, finite-difference Hessian to precondition DFT's relaxation, 2 runs (3 atoms): 10 s each on 4 vCPUs (AMD EPYC).", "VASP, SCAN relaxation in a fixed cell for the elastic constants, 2 runs (3 atoms, 9×9×9 k-mesh, 2 steps): 29 to 30 s each on 16 vCPUs (AMD EPYC).", "Together these used 17 vCPU-minutes."]}}